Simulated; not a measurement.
{"formula": "BaGd2S4", "space_group": "Pnma", "property": "lattice thermal conductivity", "of": {"temperature_K": 600}, "method": {"name": "the phonons' Boltzmann equation with three-phonon, four-phonon and isotope scattering but none by spins, and wave-like tunnelling between branches, on forces from r²SCAN+rVV10", "program": "The DFT code, phono3py 4.13 and FourPhonon 1.3, with our own scripts for the force constants", "known_error": "In our test of r²SCAN near 300 K on 44 crystals that are bonded in three dimensions, it lay typically 13% above single crystals' measured values and 50% above polycrystals', and one in ten was off by a factor of 2. None of those was a metal or a magnet, or held hydrogen."}, "notes": ["The crystal is taken as perfectly ordered, and any mixing of its elements on one kind of site, as in a solid solution, would usually lower the conductivity, and greatly if their masses differ widely.", "The conductivity is a mean over directions, for the perfect lattice as it is at 0 K, whether or not that survives to this temperature.", "The force constants were fitted to the forces in 50 randomly displaced supercells, with Born charges found by perturbation theory with PBEsol, on the crystal as relaxed in that.", "The forces are those of the antiferromagnetic state that was calculated, at 0 K. Heat that the spins carry is left out, and so is their scattering of phonons. That scattering would lower the lattice's part, above all where the spins are disordered. In our test at 300 K, MnF₂, MnO and MnTe, and NiO and Fe₂O₃ with a U, came out at 0.7 to 1.4 times their measured conductivities, but Cr₂O₃ at 3.4 times.", "The strongest bonds set the cubic forces' share, which says little of a loosely held atom.", "The carriers' medians are weighted by the heat that each mode carries, and that of the free path needn't be the product of the other two. These medians follow whichever modes still carry the heat, so more scattering can raise them.", "The carriers' speed along a direction is only its part that way, and the figures that name no direction are of the mean.", "Branches are counted from the lowest at each wavevector.", "The phonons' mesh has 195 wavevectors, and a listed mode's share of the heat is that of all its equivalent wavevectors together. The modes nearest Γ also stand for the longer waves that the mesh misses, so their shares, and those of the lowest frequencies, depend on the mesh.", "Tunnelling between branches is in the conductivity, and is left out of the shares of the heat and of the medians.", "An element's sites are numbered in the order in which the structure lists them.", "The heat capacity and the diffusivity too are the vibrations' alone.", "Wavevectors q are in the reciprocal axes of the conventional cell.", "The remaining notes are on the crystal's structure and ground state.", "The gap in r²SCAN+rVV10 is typically 20 to 30% too narrow, by our tests.", "r²SCAN+rVV10 can choose the wrong magnetic order, or give one to a crystal that really has none."], "caution": "The crystal's structure or ground state is in some doubt; see the notes after the results.", "structure": {"cell": {"a": 12.236, "b": 4.077, "c": 14.593}, "sites": [["Ba", "4c", 0.2442, 0.25, 0.1605], ["Gd", "4c", 0.0717, 0.25, 0.3919], ["Gd", "4c", 0.0777, 0.25, 0.8972], ["S", "4c", 0.0798, 0.25, 0.5786], ["S", "4c", 0.2908, 0.25, 0.8318], ["S", "4c", 0.3725, 0.25, 0.5224], ["S", "4c", 0.4804, 0.25, 0.2827]], "relaxed_in": "r²SCAN+rVV10", "starting_structure": "a calculated one from the Materials Project"}, "values": {"conductivity_W_per_m_K": 1.6, "conductivity_by_axis_W_per_m_K": {"a": 1.1, "b": 2.4, "c": 1.4}, "isotopically_pure_conductivity_W_per_m_K": 1.6, "conductivity_in_100_nm_grains_W_per_m_K": 1.3, "conductivity_by_axis_within_one_100_nm_grain_W_per_m_K": {"a": 0.9, "b": 1.9, "c": 1.1}, "frequency_below_which_heat_is_carried_in_100_nm_grains_cm-1": {"50%": 50, "90%": 107}, "percent_of_heat_by_the_lowest_three_branches_in_100_nm_grains": 41, "lattice_thermal_diffusivity_mm2_per_s": 1.0, "isochoric_heat_capacity_MJ_per_m3_K": 1.57, "heat_carriers": {"median_free_path_nm": 18, "median_speed_km_per_s": 2.2, "median_lifetime_ps": 7.6, "percent_of_heat_capacity_that_carries_half_the_heat": 0.89}, "heat_carriers_along_the_best_direction": {"median_speed_km_per_s": 1.8, "median_lifetime_ps": 5.1, "percent_of_heat_capacity_that_carries_half_the_heat": 0.89}, "heat_carriers_along_the_worst_direction": {"median_speed_km_per_s": 1.5, "median_lifetime_ps": 10.0, "percent_of_heat_capacity_that_carries_half_the_heat": 0.41}, "frequency_below_which_heat_is_carried_cm-1": {"50%": 42, "90%": 102}, "percent_of_heat_by_frequency_cm-1": {"0 to 20": 9, "20 to 40": 36, "40 to 60": 22, "60 to 80": 11, "80 to 100": 10, "100 to 120": 6, "over 120": 5}, "percent_of_heat_by_branch": {"1": 17, "2": 19, "3": 14, "4": 5, "5": 7, "6": 3, "7 to 84": 34}, "modes_that_carry_the_most_heat": [{"branch": 3, "at": "q = (0, 1/13, 0)", "equivalent_wavevectors": 2, "frequency_cm-1": 30, "speed_km_per_s": 4.7, "lifetime_ps": 40, "percent_of_heat": 6.2}, {"branch": 2, "at": "q = (1/5, 1/13, 1/3)", "equivalent_wavevectors": 8, "frequency_cm-1": 27, "speed_km_per_s": 2.3, "lifetime_ps": 23, "percent_of_heat": 3.0}, {"branch": 2, "at": "q = (0, 1/13, 1/3)", "equivalent_wavevectors": 4, "frequency_cm-1": 24, "speed_km_per_s": 2.3, "lifetime_ps": 38, "percent_of_heat": 2.9}, {"branch": 5, "at": "q = (0, 1/13, 1/3)", "equivalent_wavevectors": 4, "frequency_cm-1": 46, "speed_km_per_s": 4.3, "lifetime_ps": 10, "percent_of_heat": 2.7}, {"branch": 3, "at": "q = (1/5, 1/13, 0)", "equivalent_wavevectors": 4, "frequency_cm-1": 37, "speed_km_per_s": 4.3, "lifetime_ps": 12, "percent_of_heat": 2.7}, {"branch": 5, "at": "q = (1/5, 0, 1/3)", "equivalent_wavevectors": 4, "frequency_cm-1": 41, "speed_km_per_s": 3.4, "lifetime_ps": 12, "percent_of_heat": 2.0}, {"branch": 2, "at": "q = (1/5, 1/13, 0)", "equivalent_wavevectors": 4, "frequency_cm-1": 21, "speed_km_per_s": 2.5, "lifetime_ps": 22, "percent_of_heat": 1.6}, {"branch": 1, "at": "q = (1/5, 0, 0)", "equivalent_wavevectors": 2, "frequency_cm-1": 12, "speed_km_per_s": 2.2, "lifetime_ps": 56, "percent_of_heat": 1.6}], "heat_capacity_weighted_anharmonic_linewidth_percent_of_frequency": 3.9, "cubic_forces_at_classical_thermal_displacements_percent_of_harmonic": 25, "four_phonon_percent_of_heat_carrying_phonons_scattering": 8, "tunnelling_percent_of_conductivity": 13}, "ground_state": {"method": "r²SCAN+rVV10", "program": "dft", "energy_above_hull_meV_per_atom": 0, "magnetic_order": "antiferromagnetic", "kind_of_order_is_decided_in_this_method": false}, "notes_on_the_results": {"notes": ["The conductivity would be 8% higher without four-phonon scattering, and 1% lower in the relaxation-time approximation.", "Our own correction for the longest sound waves, which phono3py's mesh samples poorly, gives 13% of the conductivity.", "The grains' walls are taken to scatter every phonon. The conductivity in grains includes 0.22 W/(m K) of tunnelling, which was calculated again with the walls' scattering added to the modes' widths. The values by axis within one grain include tunnelling.", "Tunnelling isn't calculated again for the mean values without four-phonon scattering and with one isotope of each element, but is held at 0.21 W/(m K).", "By the fitted force constants, the lowest optical mode at Γ is 40 cm⁻¹, moving the atoms mostly along a, with 62% of its kinetic energy on Gd (41% on Gd1 and 21% on Gd2), 20% on Ba and 18% on S; and the lowest mode of the waves that double the cell, at q = (0, 0, 1/2), is 24 cm⁻¹, moving the atoms mostly along a, with 55% of its kinetic energy on Gd (31% on Gd1 and 25% on Gd2), 24% on Ba and 21% on S. Under 40 cm⁻¹ the fit can be off by tens of cm⁻¹, and can hide a weak instability. A mode can be low because its atoms are heavy, so these shares needn't show which atom is held most loosely.", "A separate calculation of its harmonic spectrum, by frozen waves, found no imaginary mode at its own wavevectors.", "The remaining notes are on the crystal's structure and ground state.", "The magnetic order is undecided, since the lowest states are too close to rank with confidence.", "The gap depends on the order: in r²SCAN+rVV10 and on the same k-points, another state, with a net moment of 3.5 μB per formula unit, has a gap that is 0.06 eV narrower."]}, "run_times": {"this_property": ["Drawing of randomly displaced supercells: 2 s on 4 vCPUs (AMD EPYC).", "r²SCAN+rVV10 single point, 54 runs (spin-polarised): from 41 s (84 atoms, 4 k-points) to 4.0 min (140 atoms, 2×2×2 k-mesh) on 16 vCPUs (AMD EPYC), summing to 85 min.", "PBEsol single point (28 atoms, 12 k-points, spin-polarised): 39 s on 4 vCPUs (AMD EPYC).", "PBEsol single point (28 atoms, 81 k-points, spin-polarised): 38 s on 16 vCPUs (AMD EPYC).", "PBEsol relaxation (28 atoms, 12 k-points, spin-polarised, 6 steps): 34 s on 16 vCPUs (AMD EPYC).", "PBEsol single point with band energies, 2 runs (28 atoms, 81 k-points, spin-polarised): 37 s (bands at 4 k-points) and 74 s (bands at 45 k-points) on 16 vCPUs (AMD EPYC).", "PBEsol DFPT permittivity and Born charges with their ground state (28 atoms, 24 k-points, further k-points of its own for the field's response, spin-polarised): 3.4 min on 16 vCPUs (AMD EPYC).", "phono3py and FourPhonon, phonon Boltzmann transport with three-phonon scattering and randomly sampled four-phonon processes, after a fit of force constants to given forces (28 atoms, 195 three-phonon q-points): 5.9 min on 16 vCPUs (AMD EPYC).", "Together these used 26 vCPU-hours."]}}